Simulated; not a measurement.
{"formula": "NiPt9Sn2", "space_group": "P4/mmm", "property": "magnetic moments under pressure", "method": {"name": "r²SCAN, from cells of slightly less and more volume with the shape and atoms relaxed, at 0 K", "program": "dft", "known_error": "In our tests of r²SCAN on three strongly magnetic metals, the net moment's fall with pressure was within 12% of the measured one in two of them, but three times too small in YFe₂, and in 29 crystals whose d ln m/d ln V was 1 or more, another meta-GGA found no magnetic order in half, and typically differed by a factor of two in the rest."}, "notes": ["The values leave out spin–orbit coupling.", "The remaining notes are on the crystal's structure and ground state.", "r²SCAN can give a metal moments that are too large, or that the real one lacks, and can choose the wrong order."], "caution": "Some of these results are doubtful; see the notes after them.", "structure": {"cell": {"a": 3.98, "c": 11.904}, "sites": [["Ni", "1a", 0, 0, 0], ["Pt", "1c", 0.5, 0.5, 0], ["Pt", "2e", 0, 0.5, 0.5], ["Pt", "2h", 0.5, 0.5, 0.3301], ["Pt", "4i", 0, 0.5, 0.1565], ["Sn", "2g", 0, 0, 0.3258]], "relaxed_in": "r²SCAN", "starting_structure": "a calculated one from the Alexandria database"}, "values": {"log_moment_slope_with_log_volume": 0.71, "hydrostatic_bulk_modulus_GPa": 225}, "ground_state": {"method": "r²SCAN", "program": "dft", "energy_above_hull_meV_per_atom": 31, "magnetic_order": "ferromagnetic", "kind_of_order_is_decided_in_this_method": false}, "notes_on_the_results": {"notes": ["With 2% less and more volume (steps of 0.02 in ln V), and the shape and atoms relaxed, in the same magnetic order, the pressure changes by +4.74 and −4.26 GPa, which is a bulk modulus of 225 GPa. Each 1% of volume changes a by 0.32% and c by 0.36%.", "The integral of the spin density's size, which is 0.20 μB per atom, changes by −1.46% when squeezed and by +1.36% when stretched, so d ln m/d ln V is 0.71. The net moment changes by −0.029 and +0.025 μB per formula unit.", "Its elastic constants didn't settle whether the structure is mechanically stable, and these results are for it with its symmetry kept.", "The remaining notes are on the crystal's structure and ground state.", "The magnetic order is undecided, since an order that lay near or below parallel spins in rougher runs has no final run on this structure.", "A distortion to a lower symmetry strains the crystal by up to 0.6% and shifts atoms by up to 0.04 Å, which is averaged out in the structure that is given."]}, "run_times": {"this_property": ["r²SCAN relaxation in a fixed cell, 6 runs (24 atoms, 264 k-points, spin-polarised): from 1.9 min (2 steps) to 3.3 min (3 steps) on 16 vCPUs, summing to 17 min."]}}